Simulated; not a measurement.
{"formula": "MnTiSe4", "space_group": "C2/m", "property": "one free layer's structure and bands, and the energy to peel it off the crystal", "method": {"name": "r²SCAN+rVV10", "program": "dft", "known_error": "Layers with moments or a Hubbard U are all but untested against measurement, and in our tests of r²SCAN+rVV10 on others its exfoliation energies lay within the wide scatter of measurements for three crystals and 35% under the one measurement for a fourth, and of gapless layers only graphene has been compared, whose work function it put 0.3 eV too low."}, "notes": ["The layer's values leave out spin–orbit coupling.", "The free layer keeps the order of spins that it has within the crystal, and no other was tried.", "r²SCAN can give a metal moments that the real one lacks, so the layer's may be false, and so may the bands that it has with them.", "The shortest contact between the crystal's layers is Se–Se.", "The layer was relaxed with about 14 Å of vacuum between its images, keeping its symmetry, and wasn't tested for distortions or unstable vibrations. Its cell is converged to about 0.3% by its stress, with any steps made between relaxations in fixed cells.", "The space group and the ground state are the bulk crystal's, as are the sizes of the errors in the later notes, though their warnings about the method hold for the layer too.", "The remaining notes are on the crystal's structure and ground state.", "Without a U, r²SCAN+rVV10 can turn an insulating sulfide or selenide with moments into a metal, as r²SCAN did GaV₄S₈ in our tests, though most such metals had no gap in HSE06 either.", "r²SCAN+rVV10 can give a metal moments that are too large, or that the real one lacks, and can choose the wrong order."], "caution": "Some of these results are doubtful; see the notes after them.", "values": {"exfoliation_energy_meV_per_Å2": 20.9, "exfoliation_energy_meV_per_atom": 75, "layer_band_gap_eV": 0.0, "layer_states_at_fermi_level_per_eV_per_atom": 0.27, "layer_band_overlap_eV": 0.44, "layer_work_function_eV": 5.47, "layer_magnetic_order": "ferromagnetic", "layer_net_moment_μB_per_formula_unit": 3.06, "layer_thickness_between_outermost_nuclei_Å": 3.02, "layer_strain_when_freed_percent": {"least": -0.5, "greatest": -0.4}, "layer_spacing_in_the_crystal_Å": 6.0, "shortest_contact_between_layers_Å": 3.61}, "structure": {"free_layer": {"layer_group_in_its_standard_setting": "p2/m11", "cell": {"a": 3.532, "b": 6.054, "gamma": 90.0}, "columns": ["element", "x", "y", "height_Å", "moment_within_its_sphere_μB"], "atoms": [["Mn", 0.0, 0.0, 0.0, 3.24], ["Ti", 0.5, 0.5, 0.0, 0.08], ["Se", 0.0, 0.672, -1.509, -0.06], ["Se", 0.5, 0.1589, -1.473, -0.1], ["Se", 0.5, 0.8411, 1.473, -0.1], ["Se", 0.0, 0.328, 1.509, -0.06]], "relaxed_in": "r²SCAN+rVV10"}, "bulk_crystal": {"cell": {"a": 13.4, "b": 3.546, "c": 6.086, "beta": 116.4}, "sites": [["Mn", "2a", 0, 0, 0], ["Ti", "2d", 0, 0.5, 0.5], ["Se", "4i", 0.1245, 0, 0.4499], ["Se", "4i", 0.3774, 0, 0.0396]], "relaxed_in": "r²SCAN+rVV10", "starting_structure": "a calculated one from the Alexandria database"}}, "ground_state": {"method": "r²SCAN+rVV10", "program": "dft", "energy_above_hull_meV_per_atom": 26, "magnetic_order": "ferromagnetic"}, "notes_on_the_results": {"notes": ["The layer's bands overlap only slightly, and the method makes gaps too narrow, so the real layer may have one."]}, "run_times": {"this_property": ["r²SCAN+rVV10 single point, 11 runs (6 atoms, spin-polarised): from 13 s (144 k-points, cell with vacuum) to 61 s (1,584 k-points) on 16 vCPUs (AMD EPYC), summing to 8.7 min.", "r²SCAN+rVV10 relaxation in a fixed cell, 4 runs (6 atoms, 144 k-points, spin-polarised, cell with vacuum, 4 steps): 15 to 21 s each on 16 vCPUs (AMD EPYC), summing to 67 s.", "r²SCAN+rVV10 single point with band energies, 2 runs (6 atoms, 144 k-points, spin-polarised, cell with vacuum): 22 s (bands at 52 k-points) and 23 s (bands at 187 k-points) on 16 vCPUs (AMD EPYC).", "Together these used 2.8 vCPU-hours."]}}